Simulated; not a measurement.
{"formula": "RbLiAcCl5", "space_group": "C2/c", "property": "relaxed structure and formation energy", "method": {"name": "r²SCAN+rVV10", "program": "dft", "known_error": "On compounds with a large volume per atom in our tests, it missed measured formation enthalpies by 0.06 eV per atom and volumes by 1.7% on average."}, "notes": ["The values with spin–orbit coupling rest on a further run, with no atom moved. All the others leave it out.", "The hull is built from a list of measured and predicted phases of these elements, in the same method. Most of those were relaxed by a learned potential and then loosely by DFT, which in a few left the potential's cell as it was.", "A label such as Cl1 counts that element's sites, in the structure's order.", "The formation energy is relative to bcc Rb, bcc Li, fcc Ac and Cl₂ molecules.", "Our list of phases has no other structure of this formula, so none was compared.", "Actinium has no stable isotope, so this crystal is radioactive.", "The gap of a halide in r²SCAN+rVV10 is typically 25 to 35% too narrow, by our tests."], "values": {"formation_energy_eV_per_atom": -2.484, "energy_above_hull_meV_per_atom": 130, "cohesive_energy_eV_per_atom": 4.09, "band_gap_eV": 5.78, "gap_is_direct": true, "least_direct_gap_eV": 5.78, "density_g_per_cm3": 3.14, "volume_Å3_per_atom": 32.86, "magnetic_order": "none", "formation_energy_with_spin_orbit_eV_per_atom": -2.482, "band_gap_with_spin_orbit_eV": 5.75, "least_direct_gap_with_spin_orbit_eV": 5.75, "dimensions_of_bonding": 3, "is_polar": false, "nearest_neighbours_Å": {"Li–Cl": 2.36, "Ac–Cl": 2.87, "Rb–Cl": 3.2}, "neighbours": {"Rb": "9 Cl (5 at 3.20 to 3.27 and 4 at 4.08 to 4.19 Å) and 1 Li at 3.99 Å", "Li": "4 Cl (2 at 2.36 and 2 at 2.42 Å) [LiCl₄ tetrahedron, angles 104 to 116°]", "Ac": "6 Cl (4 at 2.87 and 2 at 2.89 Å) [AcCl₆ octahedron, angles 84 to 96°]", "Cl1": "2 Ac at 2.87 Å (125° apart) and 1 Rb at 3.20 Å", "Cl2": "1 Li at 2.36 Å, 1 Ac at 2.87 Å and 1 Rb at 3.22 Å", "Cl3": "1 Li at 2.42 Å, 1 Ac at 2.89 Å and 2 Rb at 3.27 and 4.08 Å"}, "lowest_mixture_of_other_formulas": [{"formula": "RbAcCl4", "space_group": "Pnma", "share_of_atoms": 0.75, "formation_energy_eV_per_atom": -2.777, "structure_is_by_analogy": true}, {"formula": "LiCl", "space_group": "Fm-3m", "share_of_atoms": 0.25, "formation_energy_eV_per_atom": -2.126, "structure_is_from": "the Materials Project"}], "energy_above_that_mixture_meV_per_atom": 130}, "structure": {"cell": {"a": 8.891, "b": 12.409, "c": 10.162, "beta": 110.32}, "sites": [["Rb", "4e", 0, 0.3651, 0.25], ["Li", "4e", 0, 0.6866, 0.25], ["Ac", "4a", 0, 0, 0], ["Cl", "4e", 0, 0.1073, 0.25], ["Cl", "8f", 0.1262, 0.2007, 0.6328], ["Cl", "8f", 0.1746, 0.4256, 0.9352]], "relaxed_in": "r²SCAN+rVV10", "before_relaxation": {"source": "a calculated one from the Alexandria database", "space_group": "C2/c", "cell": {"a": 9.261, "b": 12.61, "c": 10.667, "beta": 113.01}, "sites": [["Rb", "4e", 0, 0.3516, 0.25], ["Li", "4e", 0, 0.6893, 0.25], ["Ac", "4a", 0, 0, 0], ["Cl", "4e", 0, 0.0912, 0.25], ["Cl", "8f", 0.1136, 0.2021, 0.6252], ["Cl", "8f", 0.1793, 0.4316, 0.9172]]}}, "notes_on_the_results": {"notes": ["DFT reaches this structure both by itself and after a learned potential has taken the relaxation's first steps. No distortion of lower symmetry was looked for, except any that an order of spins or orbitals brings, so the crystal may be unstable against one.", "Through its 4 Cl, Li shares corners with 4 Ac. Through its 6 Cl, Ac shares corners with 4 Li and 2 Ac (Ac–Cl–Ac 125°). That count leaves out Rb.", "No moments survive from a start with parallel spins.", "The band gap is direct, at Γ."]}, "run_times": {"relaxation_and_ground_state": ["The learned potential PET-MAD, first guess at the structure, which DFT may not use (16 atoms): 15 s on 4 vCPUs (AMD EPYC).", "r²SCAN+rVV10 single point, 3 runs (16 atoms): from 30 s (84 k-points) to 54 s (18 k-points, spin-polarised) on 16 vCPUs (Intel Xeon), summing to 2.0 min.", "r²SCAN+rVV10 single point (16 atoms, 12 k-points): 82 s on 4 vCPUs (Intel Xeon).", "r²SCAN+rVV10 relaxation, 2 runs (16 atoms): 74 s (12 k-points, 6 steps) and 1.7 min (3×3×3 k-mesh, 7 steps) on 16 vCPUs (Intel Xeon).", "r²SCAN+rVV10 single point with band energies (16 atoms, 3×3×3 k-mesh, bands at 53 k-points): 49 s on 16 vCPUs (Intel Xeon).", "r²SCAN+rVV10 single point with band energies (16 atoms, 3×3×3 k-mesh, bands at 5 k-points): 63 s on 4 vCPUs (Intel Xeon).", "r²SCAN+rVV10+SOC single point with band energies (16 atoms, 12 k-points, bands at 10 k-points): 85 s on 16 vCPUs (Intel Xeon).", "Together these used 2.1 vCPU-hours."]}}